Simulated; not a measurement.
{"formula": "KCr3F9", "space_group": "Amm2", "property": "relaxed structure and formation energy", "method": {"name": "r²SCAN+U (U = 1 eV on Cr)", "program": "dft", "known_error": "On oxides and halides with a U in our tests, it missed measured formation enthalpies by 0.03 eV per atom and volumes by 1% on average. Its competing phases and elements may have used any of our builds. Put on one zero, their energies agreed within 0.13 meV per atom in nine of ten, but about one magnetic run in fifty ended in another state."}, "notes": ["A learned potential took the relaxation's first steps, and DFT finished it. No distortion of lower symmetry was looked for, except any that an order of spins or orbitals brings, so the crystal may be unstable against one.", "The hull is built from a list of measured and predicted phases of these elements, in the same method. Most of those were relaxed by a learned potential and then loosely by DFT, which in a few left the potential's cell as it was.", "The energies of the metals with a U, and of O₂, F₂ and Cl₂, each have a shift that is fitted to measured formation enthalpies.", "In our tests on fluorides of Cr and Co, the method favoured the metal's higher valence by about 0.2 eV per metal atom, which bears on the energy above the hull.", "The states at the Fermi level are averaged over about 0.1 eV.", "A label such as Cr1 counts that element's sites, in the structure's order.", "The formation energy is relative to bcc K, Cr's fitted energy and F₂'s fitted energy.", "r²SCAN+U can choose the wrong magnetic order, or give one to a crystal that really has none."], "caution": "Some of these results are doubtful; see the notes after them.", "structure": {"cell": {"a": 3.941, "b": 7.395, "c": 12.839}, "sites": [["K", "2a", 0, 0, 0], ["Cr", "2b", 0.5, 0, 0.4499], ["Cr", "4e", 0.5, 0.2488, 0.7008], ["F", "2a", 0, 0, 0.4518], ["F", "2b", 0.5, 0, 0.152], ["F", "2b", 0.5, 0, 0.7454], ["F", "4d", 0, 0.2434, 0.1954], ["F", "4e", 0.5, 0.1936, 0.3481], ["F", "4e", 0.5, 0.1979, 0.5512]], "relaxed_in": "r²SCAN+U (U = 1 eV on Cr)", "before_relaxation": {"source": "a calculated one from the Alexandria database", "space_group": "P6/mmm", "cell": {"a": 7.524, "c": 3.997}, "sites": [["K", "1a", 0, 0, 0], ["Cr", "3g", 0.5, 0, 0.5], ["F", "3f", 0.5, 0, 0], ["F", "6m", 0.2016, 0.4032, 0.5]]}}, "values": {"formation_energy_eV_per_atom": -2.985, "energy_above_hull_meV_per_atom": 13, "band_gap_eV": 0.0, "states_at_fermi_level_per_eV_per_atom": 0.1, "unenhanced_sommerfeld_coefficient_mJ_per_K2_per_mol_of_atoms": 0.24, "density_g_per_cm3": 3.25, "volume_Å3_per_atom": 14.39, "magnetic_order": "ferromagnetic", "kind_of_order_is_decided_in_this_method": true, "net_moment_μB_per_formula_unit": 10.0, "dimensions_of_bonding": 3, "is_polar": true, "nearest_neighbours_Å": {"Cr–F": 1.93, "K–F": 2.77}, "neighbours": {"K": "8 F (2 at 2.77, 4 at 3.05 and 2 at 3.09 Å) [4 more F at 3.58 Å]", "Cr1 and Cr2": "6 F at 1.93 to 1.97 Å [CrF₆ octahedron, angles 82 to 97°]", "F1": "2 Cr at 1.97 Å (179° apart)", "F2 and F6": "2 Cr at 1.96 Å (143° apart) and 2 K at 2.77 to 3.05 Å", "F3 and F5": "2 Cr at 1.93 to 1.94 Å (145° apart)", "F4": "2 Cr at 1.97 Å (175° apart) and 1 K at 3.09 Å"}, "shortest_distances_of_other_pairs_Å": {"Cr–Cr": 3.68, "K–Cr": 3.74, "K–K": 3.94}, "lowest_mixture_of_other_formulas": [{"formula": "CrF3", "space_group": "R-3c", "share_of_atoms": 0.513, "formation_energy_eV_per_atom": -3.044, "structure_is_from": "the Materials Project"}, {"formula": "KCrF4", "space_group": "Pnma", "share_of_atoms": 0.462, "formation_energy_eV_per_atom": -3.113, "structure_is_from": "the Materials Project"}, {"formula": "Cr", "share_of_atoms": 0.026}], "energy_above_that_mixture_meV_per_atom": 13}, "notes_on_the_results": {"notes": ["The crystal's relaxation began in space group P6/mmm with 13 atoms in the primitive cell, and didn't keep that symmetry.", "Through its 6 F, each Cr shares corners with 6 Cr (Cr–F–Cr 143 to 179°). That count leaves out K.", "Another structure of this formula, one from Alexandria in space group P6/mmm, lies 2 meV per atom above the crystal, which counts as a tie, and has nearly the same volume.", "The lowest calculated mixture of competing phases rests on the fitted energy of Cr, with which that metal's compounds are usually off by 0.1 eV for each of its atoms, and seldom by over 0.3. Alloys and other metal-rich compounds of Cr are left out in r²SCAN+U, and one of them might lower the mixture.", "Occupations of the d shells' natural orbitals, out of 1 for each spin, with U = 1 eV on Cr: Cr1, majority 0.98, 0.97 × 2, 0.46, 0.22 and minority 0.16, 0.15, 0.07, 0.06 × 2; Cr2, majority 0.98, 0.97 × 2, 0.48, 0.22 and minority 0.16, 0.14, 0.07, 0.06 × 2.", "The electrons with a U may settle in several states, and this is the lowest that a search found in this cell.", "Its Fermi level lies about 0.7 eV above a gap of about 1.5 eV, with 1 electron between them for every 13 atoms.", "The crystal comes out as a metal with its U, which suits insulators: a U favours moments, and an order of charges or orbitals that would open a gap can be missed."]}, "run_times": {"relaxation_and_ground_state": ["The learned potential PET-OMat, first guess at the structure, which DFT may not use (13 atoms): 8 s on 4 vCPUs (Intel Xeon).", "r²SCAN+U single point, 36 runs: from 6 s (13 atoms, 54 k-points, spin-polarised) to 4.5 min (26 atoms, 64 k-points, spin-polarised, light settings) on 4 vCPUs, summing to 29 min.", "r²SCAN+U single point, 2 runs (26 atoms, spin-polarised): 5 s (240 k-points) and 6 s (312 k-points) on one H100 GPU.", "r²SCAN+U single point, 2 runs (26 atoms, spin-polarised): 8 s (60 k-points, light settings) and 71 s (312 k-points) on 16 vCPUs (AMD EPYC 9R45).", "r²SCAN+U search for the lowest filling of the orbitals, 3 runs (spin-polarised, light settings): from 18 s to 2.8 min (both of those: 13 atoms, 16 k-points) on 4 vCPUs, summing to 3.8 min.", "r²SCAN+U relaxation, 6 runs (spin-polarised): from 31 s (13 atoms, 250 k-points, 6 steps) to 74 s (13 atoms, 624 k-points, 3 steps) on 4 vCPUs (Intel Xeon), summing to 4.8 min.", "r²SCAN+U relaxation, 6 runs (spin-polarised): from 4 s (13 atoms, 224 k-points, 4 steps) to 13 s (26 atoms, 312 k-points, 10 steps) on one H100 GPU, summing to 43 s.", "r²SCAN+U relaxation (26 atoms, 312 k-points, spin-polarised, 4 steps): 1.9 min on 16 vCPUs (Intel Xeon 6975P-C).", "r²SCAN+U single point with band energies, 2 runs (13 atoms, 480 k-points, spin-polarised): 66 s (bands at 36 k-points) and 1.7 min (bands at 211 k-points) on 4 vCPUs.", "Together these used 3.5 vCPU-hours and 54 s of an H100."]}}